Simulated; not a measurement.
{"formula": "MgFeO(PO4)", "space_group": "Cc", "property": "magnetic ground state among collinear orders", "method": {"name": "r²SCAN+U (U = 2.5 eV on Fe)", "program": "dft", "known_error": "On oxides and halides with a U in our tests, it told rightly whether a magnet has a net moment or is an antiferromagnet in 158 of 184, missed measured ordered moments by 0.3 μB on average, and gave an order to 10 of 11 that really have none. Its competing phases and elements may have used one too. Put on one zero, their energies agreed within 0.13 meV per atom in nine of ten, but about one magnetic run in fifty ended in another state."}, "notes": ["The moments are spins alone, and a site's is that within a sphere whose radius is about 0.4 of its atom's shortest bond.", "A label such as O1 counts that element's sites, in the structure's order.", "In our tests on oxides, the gap in r²SCAN with a U missed measured ones by 0.5 eV on average, and was about as often too wide as too narrow."], "caution": "Some of these results are doubtful; see the notes after them.", "values": {"magnetic_order": "antiferromagnetic", "kind_of_order_is_decided_in_this_method": true, "net_moment_μB_per_formula_unit": 0.0, "site_moments_μB": {"Fe": [3.87, -3.87], "O1": [0.06, -0.06], "O3": [0.03, -0.03], "O4": [0.04, -0.04], "O5": [0.04, -0.04]}, "list_of_orders": [{"order": "the ground state's order (spins opposed in all of the Fe–Fe pairs at 3.47 Å, all at 5.32 Å and none at 5.40 Å)", "energy_meV_per_magnetic_atom": -121}, {"order": "spins opposed in all of the Fe–Fe pairs at 3.47 Å, none at 5.32 Å and all at 5.40 Å", "energy_meV_per_magnetic_atom": -120}, {"order": "spins opposed in all of the Fe–Fe pairs at 3.47 Å, half at 5.32 Å and half at 5.40 Å", "energy_meV_per_magnetic_atom": -118}, {"order": "spins opposed in half of the Fe–Fe pairs at 3.47 Å, all at 5.32 Å and half at 5.40 Å", "energy_meV_per_magnetic_atom": -64}, {"order": "parallel spins", "energy_meV_per_magnetic_atom": 0}]}, "structure": {"cell": {"a": 6.859, "b": 8.124, "c": 6.893, "beta": 113.28}, "sites": [["Mg", "4a", 0, 0.1796, 0], ["Fe", "4a", 0.0698, 0.4864, 0.8047], ["P", "4a", 0.0883, 0.1493, 0.5615], ["O", "4a", 0.0236, 0.2422, 0.7218], ["O", "4a", 0.0738, 0.411, 0.0643], ["O", "4a", 0.1851, 0.2727, 0.4552], ["O", "4a", 0.2375, 0.0049, 0.672], ["O", "4a", 0.3972, 0.4419, 0.8966]], "relaxed_in": "r²SCAN+U (U = 2.5 eV on Fe)", "starting_structure": "a calculated one from the Alexandria database"}, "ground_state": {"method": "r²SCAN+U", "program": "dft", "energy_above_hull_meV_per_atom": 67}, "notes_on_the_results": {"notes": ["By their coarse meshes of k-points, the list's energies can be several meV off.", "Spins are opposed in all of the Fe–Fe pairs at 3.45 Å. The spins form alternating (1 0 −1) layers, 2.9 Å apart.", "This is the lowest state found from 11 collinear starts. The list's distances and energies, per Fe, are from rougher runs with fewer k-points, on the structure relaxed from parallel spins. With the two compared states relaxed and with the full k-points, this state lies 126 meV per Fe below parallel spins. The list leaves out further states, from −63 up."]}}